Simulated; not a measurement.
{"formula": "Sc6C2I11", "space_group": "P-1", "property": "effective masses", "method": {"name": "r²SCAN+rVV10 without spin–orbit coupling or phonons, as the bare bands' conductivity masses, averaged over each edge's carriers at 300 K", "program": "The DFT code and BoltzTraP2 26.3.1"}, "notes": ["A carrier's mass is the harmonic mean over directions.", "The distance to the next band is the least at one k-point, among the states within 0.1 eV of the edge.", "The moments are held in their order, which a real crystal may have lost at 300 K. Another order, even of nearly the same energy, can halve or double a heavy mass.", "Values are capped at 50 mₑ. A heavier mass is only rough, and the interpolation's noise can make it far too light.", "The remaining notes are on the crystal's structure and ground state.", "r²SCAN+rVV10 can choose the wrong magnetic order, or give one to a crystal that really has none."], "caution": "Some of these results are doubtful; see the notes after them.", "values": {"electron_mass_mₑ": "over 50", "electron_masses_by_direction_mₑ": {"at 7° from [01−1]": "over 50", "at 11° from [1−1−1]": "over 50", "at 15° from the normal to the bc plane": "over 50"}, "electron_density_of_states_mass_mₑ": 11, "effective_density_of_conduction_states_at_300_K_per_cm3": 8.7e+20, "distance_to_the_next_conduction_band_of_its_spin_eV": 0.0, "hole_mass_mₑ": "over 50", "hole_masses_by_direction_mₑ": {"at 4° from [01−1]": "over 50", "at 10° from a": "over 50", "at 23° from [111]": "over 50"}, "hole_density_of_states_mass_mₑ": 12, "effective_density_of_valence_states_at_300_K_per_cm3": 1.1e+21, "distance_to_the_next_valence_band_of_its_spin_eV": 0.0}, "structure": {"cell": {"a": 9.066, "b": 10.076, "c": 14.203, "alpha": 89.32, "beta": 104.41, "gamma": 110.5}, "sites": [["Sc", "2i", 0.0687, 0.2208, 0.234], ["Sc", "2i", 0.1138, 0.5239, 0.3799], ["Sc", "2i", 0.1215, 0.5779, 0.8582], ["Sc", "2i", 0.1316, 0.8458, 0.6073], ["Sc", "2i", 0.3282, 0.6525, 0.7038], ["Sc", "2i", 0.3595, 0.9479, 0.8487], ["C", "2i", 0.0661, 0.6525, 0.7017], ["C", "2i", 0.1863, 0.7706, 0.7622], ["I", "2i", 0.1193, 0.3725, 0.0645], ["I", "2i", 0.1199, 0.7012, 0.2264], ["I", "2i", 0.118, 0.0376, 0.8929], ["I", "2i", 0.1224, 0.049, 0.3961], ["I", "2i", 0.1284, 0.3737, 0.5638], ["I", "2i", 0.3613, 0.7845, 0.5214], ["I", "2i", 0.366, 0.4665, 0.8506], ["I", "2i", 0.3767, 0.4476, 0.3504], ["I", "2i", 0.3752, 0.1189, 0.684], ["I", "2i", 0.3719, 0.1264, 0.1912], ["I", "2i", 0.3788, 0.7888, 0.0228]], "relaxed_in": "r²SCAN+rVV10", "starting_structure": "a calculated one from the Materials Project"}, "ground_state": {"method": "r²SCAN+rVV10", "program": "dft", "energy_above_hull_meV_per_atom": 0, "magnetic_order": "antiferromagnetic", "kind_of_order_is_decided_in_this_method": false}, "notes_on_the_results": {"notes": ["Electrons: 55 mₑ at 7° from [01−1], 90 at 11° from [1−1−1] and 290 at 15° from the normal to the bc plane, with a harmonic mean of 91. Their density-of-states mass, with all bands and valleys, is 10.6 mₑ. At the edge's own wavevector, the next band of its spin lies 0.04 eV higher. Among the states within 0.1 eV of the edge, that vertical distance falls to zero.", "Holes: 63 mₑ at 4° from [01−1], 110 at 10° from a and 510 at 23° from [111], with a harmonic mean of 110. Their density-of-states mass, with all bands and valleys, is 12.1 mₑ. At the edge's own wavevector, the next band of its spin lies 0.04 eV lower. Among the states within 0.1 eV of the edge, that vertical distance falls to zero.", "The gap of these bands, 0.72 eV, is well under HSE06's, 1.27, so their edges may be other states than the real ones, or have other shapes.", "The magnetic cell is twice as large as the crystal's primitive cell. That folds the bands, so the next band can be the same one, brought from another wavevector.", "The interpolation failed our checks on a uniform k-mesh of 24 points, so these masses are from one of 60, with any finer points near the band edges.", "A check of the slopes at some points suggests that the interpolation makes the electrons about 9% too heavy.", "A check of the slopes at some points suggests that the interpolation makes the holes about 8% too heavy.", "The remaining notes are on the crystal's structure and ground state.", "The magnetic order is undecided, since the lowest states are too close to rank with confidence.", "The gap depends on the order: in r²SCAN+rVV10 and on the same k-points, another state, with a net moment of 1.0 μB per formula unit, has a gap that is 0.18 eV narrower.", "Where a spin is spread over several atoms, as here, the gap in r²SCAN+rVV10 was typically about half of HSE06's in our tests."], "on_the_method": {"known_error": "We have no test on magnets or on bands as narrow as its electrons' and holes', whose masses depend strongly on the functional, and whose real carriers often hop as small polarons."}}, "run_times": {"this_property": ["r²SCAN+rVV10 single point with band energies, 13 runs (76 atoms, 24 k-points, spin-polarised): from 1.8 min (bands at 2 k-points) to 31 min (bands at 160 k-points) on 16 vCPUs, summing to 4.0 h.", "BoltzTraP2, band interpolation and Boltzmann transport, 2 runs (76 atoms, 8 bands): 1 s (14 irreducible k-points) and 2 s (85 irreducible k-points) on 4 vCPUs (AMD EPYC).", "Together these used 63 vCPU-hours."]}}